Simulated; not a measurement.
{"formula": "La2CoAlO6", "space_group": "R-3", "property": "lattice thermal conductivity", "of": {"temperature_K": 600}, "method": {"name": "the phonons' Boltzmann equation with three-phonon, four-phonon and isotope scattering, and wave-like tunnelling between branches, on forces from r²SCAN+U", "program": "The DFT code, phono3py 4.13 and FourPhonon 1.3, with our own scripts for the force constants", "known_error": "In our test of r²SCAN near 300 K on 7 crystals with such strongly damped phonons, it was typically a factor of 1.4 from the measured value, and mostly too low."}, "notes": ["The crystal is taken as perfectly ordered, and any mixing of its elements on one kind of site, as in a solid solution, would usually lower the conductivity, and greatly if their masses differ widely.", "The conductivity is a mean over directions, for the perfect lattice as it is at 0 K, whether or not that survives to this temperature.", "The force constants were fitted to the forces in 142 randomly displaced supercells, with Born charges found by perturbation theory with r²SCAN+U.", "The strongest bonds set the cubic forces' share, which says little of a loosely held atom.", "The carriers' medians are weighted by the heat that each mode carries, and that of the free path needn't be the product of the other two. These medians follow whichever modes still carry the heat, so more scattering can raise them.", "Branches are counted from the lowest at each wavevector.", "The phonons' mesh has 1,215 wavevectors, and a listed mode's share of the heat is that of all its equivalent wavevectors together. The modes nearest Γ also stand for the longer waves that the mesh misses, so their shares, and those of the lowest frequencies, depend on the mesh. The four-phonon rates are sampled at random, so the lifetime and share of a mode that is scattered mostly that way can be far off.", "Tunnelling between branches is in the conductivity, and is left out of the shares of the heat and of the medians.", "Wavevectors q are in the reciprocal axes of the conventional cell.", "The remaining notes are on the crystal's structure and ground state.", "In a compound of low-spin Fe, Co or Ni without moments, the gap in r²SCAN+U can be too wide as well as too narrow."], "caution": "Some of these results are doubtful; see the notes after them.", "values": {"conductivity_W_per_m_K": 2.8, "conductivity_by_axis_W_per_m_K": {"a": 2.6, "b": 2.6, "c": 3.2}, "isotopically_pure_conductivity_W_per_m_K": 2.8, "conductivity_in_100_nm_grains_W_per_m_K": 2.7, "conductivity_by_axis_within_one_100_nm_grain_W_per_m_K": {"a": 2.5, "b": 2.5, "c": 3.1}, "frequency_below_which_heat_is_carried_in_100_nm_grains_cm-1": {"50%": 186, "90%": 411}, "percent_of_heat_by_the_lowest_three_branches_in_100_nm_grains": 39, "lattice_thermal_diffusivity_mm2_per_s": 0.8, "isochoric_heat_capacity_MJ_per_m3_K": 3.52, "heat_carriers": {"median_free_path_nm": 1.3, "median_speed_km_per_s": 2.7, "median_lifetime_ps": 0.48, "percent_of_heat_capacity_that_carries_half_the_heat": 10}, "frequency_below_which_heat_is_carried_cm-1": {"50%": 171, "90%": 408}, "percent_of_heat_by_frequency_cm-1": {"0 to 50": 9, "50 to 100": 26, "100 to 150": 13, "150 to 200": 7, "200 to 250": 11, "250 to 300": 9, "300 to 350": 6, "350 to 400": 8, "400 to 450": 4, "450 to 500": 2, "over 500": 5}, "percent_of_heat_by_branch": {"1": 11, "2": 22, "3": 8, "4": 3, "5": 2, "6": 2, "7 to 30": 51}, "modes_that_carry_the_most_heat": [{"branch": 2, "at": "q = (1/9, 0, 0)", "equivalent_wavevectors": 6, "frequency_cm-1": 32, "speed_km_per_s": 4.3, "lifetime_ps": 5.7, "percent_of_heat": 2.1}, {"branch": 2, "at": "q = (0, 1/9, 1/5)", "equivalent_wavevectors": 6, "frequency_cm-1": 39, "speed_km_per_s": 4.0, "lifetime_ps": 8.2, "percent_of_heat": 2.0}, {"branch": 2, "at": "q = (1/9, 0, 1/5)", "equivalent_wavevectors": 6, "frequency_cm-1": 37, "speed_km_per_s": 3.9, "lifetime_ps": 5.4, "percent_of_heat": 1.3}, {"branch": 2, "at": "q = (0, 1/9, 2/5)", "equivalent_wavevectors": 6, "frequency_cm-1": 54, "speed_km_per_s": 3.7, "lifetime_ps": 5.8, "percent_of_heat": 0.9}, {"branch": 3, "at": "q = (0, 0, 2/5)", "equivalent_wavevectors": 2, "frequency_cm-1": 74, "speed_km_per_s": 6.7, "lifetime_ps": 4.9, "percent_of_heat": 0.8}, {"branch": 2, "at": "q = (1/9, 1/9, 0)", "equivalent_wavevectors": 6, "frequency_cm-1": 56, "speed_km_per_s": 3.6, "lifetime_ps": 4.3, "percent_of_heat": 0.7}, {"branch": 2, "at": "q = (1/9, 0, 2/5)", "equivalent_wavevectors": 6, "frequency_cm-1": 52, "speed_km_per_s": 3.6, "lifetime_ps": 4.8, "percent_of_heat": 0.7}, {"branch": 1, "at": "q = (0, 0, 1/5)", "equivalent_wavevectors": 2, "frequency_cm-1": 20, "speed_km_per_s": 4.2, "lifetime_ps": 10, "percent_of_heat": 0.7}], "heat_capacity_weighted_anharmonic_linewidth_percent_of_frequency": 5.1, "cubic_forces_at_classical_thermal_displacements_percent_of_harmonic": 19, "four_phonon_percent_of_heat_carrying_phonons_scattering": 20, "tunnelling_percent_of_conductivity": 28}, "structure": {"cell": {"a": 5.379, "c": 13.082}, "sites": [["La", "6c", 0, 0, 0.2498], ["Co", "3a", 0, 0, 0], ["Al", "3b", 0, 0, 0.5], ["O", "18f", 0.002, 0.4641, 0.2495]], "relaxed_in": "r²SCAN+U (U = 2.3 eV on Co)", "starting_structure": "a calculated one from the Alexandria database"}, "ground_state": {"method": "r²SCAN+U", "program": "dft", "energy_above_hull_meV_per_atom": 0, "magnetic_order": "none"}, "notes_on_the_results": {"notes": ["The conductivity would be 29% higher without four-phonon scattering, and 2% lower in the relaxation-time approximation.", "Our own correction for the longest sound waves, which phono3py's mesh samples poorly, gives 3% of the conductivity.", "The grains' walls are taken to scatter every phonon. The conductivity in grains includes 0.79 W/(m K) of tunnelling, which was calculated again with the walls' scattering added to the modes' widths. The values by axis within one grain include tunnelling.", "Tunnelling isn't calculated again for the mean values without four-phonon scattering and with one isotope of each element, but is held at 0.79 W/(m K).", "By the fitted force constants, the lowest optical mode at Γ is 52 cm⁻¹, with 96% of its kinetic energy on O; and the lowest mode of the waves that double the cell, at q = (0, 1/2, 1), is 81 cm⁻¹, with 72% of its kinetic energy on La and 28% on O. A mode can be low because its atoms are heavy, so these shares needn't show which atom is held most loosely.", "At 600 K its phonons are strongly damped. Heat then also shifts their frequencies, which is left out, and can change the value by a third or more.", "A separate calculation of its harmonic spectrum, by frozen waves, found no imaginary mode at its own wavevectors.", "The remaining notes are on the crystal's structure and ground state.", "In its magnetic order, a distortion shifts atoms by up to 0.02 Å, which is averaged out in the structure that is given."]}, "run_times": {"this_property": ["Drawing of randomly displaced supercells: 2 s on 4 vCPUs (AMD EPYC).", "r²SCAN+U single point, 144 runs: from 11 s (30 atoms, 12 k-points) to 30 s (50 atoms, 9 k-points) on 4 vCPUs, summing to 48 min.", "r²SCAN+U single point, 2 runs (50 atoms, 16 k-points): 13 s each on 16 vCPUs (AMD EPYC).", "r²SCAN+U DFPT permittivity and Born charges with their ground state (10 atoms, 5×5×5 k-mesh, further k-points of its own for the field's response): 19 s on 16 vCPUs (AMD EPYC).", "phono3py and FourPhonon, phonon Boltzmann transport with three-phonon scattering and randomly sampled four-phonon processes, after a fit of force constants to given forces (10 atoms, 1,215 three-phonon q-points): 3.1 min on 16 vCPUs (AMD EPYC).", "Together these used 4.2 vCPU-hours."]}}